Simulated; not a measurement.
{"what": "Modifying a surface, as before an etch: added F, on bare Cu(110)", "coverage": "6 F atoms in the cell, which is 8.4 per nm², or 3/4 for each (1×1) cell of the unreconstructed face", "series": "The coverage changes, through 1, 2, 4, 6, 8, 12 and 16 in the cell.", "method": "Plane-wave PAW DFT in our DFT code, with a smooth cutoff centred on 570 eV, a Γ-centred 3×5 mesh, a dipole correction, and Gaussian smearing of 0.2 eV, extrapolated to zero. Slabs and gases were relaxed in r²SCAN+rVV10. RPBE and rev-vdW-DF2 are single points on the r²SCAN+rVV10 structures and lattice, and of those only rev-vdW-DF2 has dispersion. The cell keeps the untreated lattice, so a modified layer can be strained. Energies have no zero-point, thermal or spin–orbit terms, and none is a barrier. Each slab's energy had a search for lower electronic states, spin-polarised ones included. Each gas is the lowest of a few shapes, in each functional's own lowest spin, which needn't be the measured ground state.", "starting_surface": "Cu₆₄, over 71.7 Å². The slab was cut from the bulk crystal, with 8 atomic layers. The lowest 3 are held at the bulk's places.", "search": "Basin hopping with short anneals, on the learned potentials PET-MAD-XS and PET-MAD-S (1.6), which have no spin, tried 6,053 structures, with the added atoms on the surface, in its bonds and beneath it. The lowest structures at a lower coverage (repeated at other sites) and with other added elements were also tried here, first on a learned potential. The surface's own atoms could move, but none was added or lost. A structure didn't count if a molecule had come off, if two like added atoms had bonded, if one lay among the held atoms, or if it stood over 6 Å above the starting top. DFT calculated 17 of them and relaxed 8, with PET-MAD-S choosing the optimiser's steps. DFT ranked them without spin, apart from the few that had a search for lower states, and then tried 4 of the others again with spin. The lowest in this cell needn't be the real surface's form, nor one that it can reach.", "known_errors": "This kind's check against measurements passed for structures, and missed for energies and levels. In r²SCAN+rVV10, 25 bond lengths of adatoms on metals, Si and Ge were off by a mean 1.3% (0.03 Å), and the commonest site was right in all 30 layers, though for I on Ni(100) the lowest structure was a rebuilt one, and not the measured overlayer. It overbound H, O, Cl and I on metals by a mean 12% of the bond to the free atom (0.41 eV in 14 cases, against a mark of 8%), and by 28% in the four with a halogen. On those 14, rev-vdW-DF2 erred by 12% and RPBE by 5%. They take the lowest calculated coverage, which can be below the measured one. In r²SCAN+rVV10, eight changes of a work function, ionisation energy or electron affinity were off by a mean 38% (0.51 eV, against a mark of 25%), and 11 of 12 measured signs were right. The largest error was 87% (2.6 eV), for O on diamond, where the search found a rebuilt layer that the real surface needn't have. Against nine measured enthalpies of reactions among main-group gases, the bare electronic energies were off by a mean 2% (0.16 eV) in r²SCAN+rVV10, 8% in RPBE, 5% in rev-vdW-DF2 and 2% in HSE06. Against four of tungsten's fluorides, which also lack spin–orbit coupling, r²SCAN+rVV10 overbound by a mean 7% (0.9 eV). Removal energies haven't been checked against measurements, and aren't etch rates. They can jump by several eV between coverages, with how well the hole heals. Of about 1,600 whose remaining atoms another calculation also reached, a fifth were over 10% lower with the rest in its lowest known form. RPBE's removal energies can be far below the others'. In one test each on Si, TiN and HfO₂, relaxing the slabs in RPBE at its own volume raised them by 1, 5 and 19% (up to 0.65 eV), which closed under a fifth of that difference. A second search, twice as hard and from another seed, ended over 0.05 eV a cell above or below the first in 3 of 78 plain overlayers, and in 33 of 76 rebuilt layers. Those 33 differed by a median 3% of the mean reaction energy (0.04 eV), and four by over 10%. On the same structures and one k-point, VASP differed from our DFT code by a mean 0.7% in both 173 reaction energies (0.01 eV) and 100 removal energies (0.03 eV).", "lowest_structure_in_r²SCAN+rVV10": "The added atoms lie on the surface, and break none of its back bonds.", "reaction_energies_eV (negative is downhill)": [{"reaction": "1/2 F₂(g) → F(surface)", "mean_from_the_starting_surface": {"r²SCAN+rVV10": -3.26, "RPBE": -2.6, "rev-vdW-DF2": -2.91}, "methods_on_its_sign": "they agree", "mean_from_4_to_6_in_the_cell": {"r²SCAN+rVV10": -2.88, "RPBE": -2.14, "rev-vdW-DF2": -2.52}}, {"reaction": "F(g) → F(surface)", "mean_from_the_starting_surface": {"r²SCAN+rVV10": -4.12, "RPBE": -3.58, "rev-vdW-DF2": -4.09}, "methods_on_its_sign": "they agree"}, {"reaction": "HF(g) → F(surface) + 1/2 H₂(g)", "mean_from_the_starting_surface": {"r²SCAN+rVV10": -0.45, "RPBE": 0.09, "rev-vdW-DF2": -0.2}, "methods_on_its_sign": "they disagree, though the two with dispersion agree"}], "taking_off_an_atom": {"about": "The energy to take one atom of the surface into the gas, alone or with ligands from within 5 Å. PET-MAD-S ranked up to 12 unlike atoms that have enough within that reach, mostly with only their own and the nearest others, and DFT relaxed what the easiest of those left behind. That had no further search, so each value is an upper bound on its reaction's energy in this cell. A lone atom was taken from a modified site. Bonds and moves are net changes, since a like atom can drop into the hole. Only these products were tried.", "from_this_surface": [{"leaves_as": "Cu(g)", "its_unpaired_electrons_in_r²SCAN+rVV10": 1, "energy_eV": {"r²SCAN+rVV10": 4.39, "RPBE": 3.18, "rev-vdW-DF2": 3.81}, "methods_on_the_sign": "they agree", "bonds_cut": {"Cu–Cu": 7, "Cu–F": 2}, "net_bonds_gained_by_the_rest": {"Cu–F": 2}, "atoms_tried": 3, "largest_move_of_the_rest_Å": 1.07}, {"leaves_as": "CuF(g)", "its_unpaired_electrons_in_r²SCAN+rVV10": 0, "energy_eV": {"r²SCAN+rVV10": 4.04, "RPBE": 2.41, "rev-vdW-DF2": 3.3}, "methods_on_the_sign": "they agree", "bonds_cut": {"Cu–F": 1, "Cu–Cu": 7}, "its_ligands": "It had 1 of its 1 ligand already.", "atoms_tried": 7, "largest_move_of_the_rest_Å": 0.37}, {"leaves_as": "CuF₂(g)", "its_unpaired_electrons_in_r²SCAN+rVV10": 1, "energy_eV": {"r²SCAN+rVV10": 3.87, "RPBE": 2.03, "rev-vdW-DF2": 3.2}, "methods_on_the_sign": "they agree", "bonds_cut": {"Cu–Cu": 7, "Cu–F": 3}, "its_ligands": "It had 2 of its 2 ligands already.", "atoms_tried": 6, "largest_move_of_the_rest_Å": 0.63, "with_the_rest_in_its_lowest_known_form": {"about": "Another calculation reached a lower structure of the remaining atoms, by taking Cu off the surface with added F (4 in the cell). Getting there from this one may take several hops, which weren't calculated.", "energy_eV": {"r²SCAN+rVV10": 3.59, "RPBE": 1.72, "rev-vdW-DF2": 2.91}}}], "from_the_starting_surface": [{"leaves_as": "Cu(g)", "its_unpaired_electrons_in_r²SCAN+rVV10": 1, "energy_eV": {"r²SCAN+rVV10": 4.51, "RPBE": 3.31, "rev-vdW-DF2": 3.91}, "methods_on_the_sign": "they agree", "bonds_cut": {"Cu–Cu": 7}, "atoms_tried": 3, "largest_move_of_the_rest_Å": 0.06}]}, "the_modified_layer": {"about": "All in r²SCAN+rVV10, as means over each group. For the surface's own atoms, two numbers are the values before and after the modification. Bonds are judged by distance. A back bond joins two of the starting surface's atoms, other than H and terminal groups, and counts as broken once it's 25% longer or another atom has gone into it. ICOHP (more negative for a stronger covalent bond, and not a bond energy) and the bond order ICOBI come from our DFT code's own, still provisional projection, and compare only between bonds of the same elements. Bader's charges are left out where their basins are in doubt. Löwdin's depend on the projection, and show only trends.", "added_atoms": [{"atoms": "4 F, bonded to 2 Cu", "height_over_those_Å": 1.41, "Bader_charge_e": -0.67, "Löwdin_charge_e": -0.64, "F–Cu": {"length_Å": 1.904, "range_Å": [1.87, 1.93], "ICOHP_eV": -1.76, "ICOBI": 0.19}}, {"atoms": "2 F, bonded to 3 Cu", "height_over_those_Å": 1.25, "Bader_charge_e": -0.7, "Löwdin_charge_e": -0.66, "F–Cu": {"length_Å": 2.08, "range_Å": [2.04, 2.15], "ICOHP_eV": -0.99, "ICOBI": 0.11}}], "lowest_and_highest_added_atom_over_the_starting_top_Å": [0.92, 1.47], "mean_distance_to_the_nearest_like_added_atom_Å": {"F": 3.15}, "the_surface's_atoms": [{"atoms": "6 Cu, bonded to 1 F of the added atoms", "rise_Å": 0.0, "Bader_charge_e": [-0.01, 0.27], "change_of_Löwdin_charge_e": 0.25, "back_bonds_an_atom": {"before": 8.3, "kept": 8.3}, "kept_back_bonds": {"to": "Cu", "length_Å": [2.49, 2.506], "ICOHP_eV": [-0.89, -0.83], "ICOBI": [0.129, 0.123]}}, {"atoms": "4 Cu, bonded to 2 F of the added atoms", "rise_Å": 0.1, "Bader_charge_e": [0.0, 0.53], "change_of_Löwdin_charge_e": 0.47, "back_bonds_an_atom": {"before": 7.0, "kept": 7.0}, "kept_back_bonds": {"to": "Cu", "length_Å": [2.474, 2.546], "ICOHP_eV": [-0.93, -0.73], "ICOBI": [0.142, 0.115]}}], "broken_back_bonds_in_the_cell": 0}, "levels_eV": {"work_function_before_and_after": {"r²SCAN+rVV10": [4.54, 7.11], "RPBE": [4.3, 6.73], "rev-vdW-DF2": [4.73, 7.15]}, "its_change": {"r²SCAN+rVV10": 2.56, "RPBE": 2.43, "rev-vdW-DF2": 2.42}}, "other_structures": {"others_that_r²SCAN+rVV10_relaxed_to_within_0.01_to_0.2_eV_a_cell": 7, "some_with_other_sites_or_bonds (which needn't be the next lowest)": [{"r²SCAN+rVV10_energy_above_this_one_eV_a_cell": 0.02, "added_atoms": "4 F bonded to 3 Cu; 2 F bonded to 2 Cu. Broken bonds of the surface's own: 0."}, {"r²SCAN+rVV10_energy_above_this_one_eV_a_cell": 0.16, "added_atoms": "5 F bonded to 2 Cu; 1 F bonded to 3 Cu. Broken bonds of the surface's own: 4. New ones: 1."}]}, "structure": {"about": "Relaxed in r²SCAN+rVV10, in Cartesian Å, and without its 32 deepest atoms.", "cell": [[10.07, 0.0, 0.0], [0.0, 7.121, 0.0], [0.0, 0.0, 28.0]], "added": ["F 6.14 3.28 12.19", "F 1.42 3.28 12.19", "F 1.41 6.84 12.19", "F 6.15 6.84 12.19", "F 8.81 4.84 11.65", "F 8.81 1.31 11.65"], "others": ["Cu 0.07 3.53 10.82", "Cu 7.48 3.53 10.82", "Cu 0.07 7.11 10.82", "Cu 7.49 7.11 10.82", "Cu 4.99 7.12 10.74", "Cu 2.57 7.12 10.74", "Cu 2.57 3.56 10.74", "Cu 4.99 3.56 10.74", "Cu 8.81 5.36 9.56", "Cu 8.81 1.80 9.56", "Cu 3.78 5.33 9.52", "Cu 3.78 1.77 9.52", "Cu 1.26 5.34 9.49", "Cu 6.29 5.34 9.49", "Cu 1.26 1.78 9.49", "Cu 6.29 1.78 9.49", "Cu 7.56 3.56 8.31", "Cu 7.56 7.12 8.31", "Cu 10.06 7.12 8.31", "Cu 10.06 3.56 8.31", "Cu 2.52 3.56 8.28", "Cu 5.03 3.56 8.28", "Cu 2.52 0.00 8.28", "Cu 5.03 0.00 8.28", "Cu 8.81 5.34 7.04", "Cu 8.81 1.78 7.03", "Cu 1.26 5.34 7.01", "Cu 6.30 5.34 7.01", "Cu 1.26 1.78 7.01", "Cu 6.30 1.78 7.01", "Cu 3.78 1.78 7.00", "Cu 3.78 5.34 7.00"]}, "second_code": {"method": "r²SCAN+rVV10 single points on the same structures, in our DFT code and in VASP (600 eV), in eV. Both use one k-point, so they compare the codes and aren't converged values.", "1/2 F₂(g) → F(surface)": {"our DFT code": -3.26, "VASP": -3.26}}, "run_times": ["r²SCAN+rVV10 relaxation of the starting surface in our DFT code, with other functionals' single points (64 atoms): 1,625 s on 16 vCPUs (AMD EPYC).", "r²SCAN+rVV10 relaxations of a gas in our DFT code, with other functionals' single points, 7 runs (1 to 3 atoms): 29 to 1,851 s each on 8 vCPUs (AMD EPYC, Intel Xeon).", "relaxations with the treatment undone, on the learned potential PET-MAD-S (1.6): 40 s on 32 vCPUs (AMD EPYC).", "r²SCAN+rVV10 relaxations of the surfaces that products leave behind, in our DFT code, with other functionals' single points, 2 runs (63 to 68 atoms): 877 to 3,129 s each on 32 vCPUs (AMD EPYC, Intel Xeon).", "basin hopping on the learned potentials PET-MAD-XS and PET-MAD-S (1.6), 2 runs (70 atoms): 694 to 707 s each on 16 vCPUs (AMD EPYC, Intel Xeon).", "r²SCAN+rVV10 relaxations of a coverage's candidates in our DFT code, with other functionals' single points, 3 runs (70 atoms): 1,587 to 2,456 s each on 32 vCPUs (AMD EPYC, AMD EPYC 9755, Intel Xeon).", "relaxations with a learned potential, and not DFT, 2 runs (70 atoms): 1 s each on one shared H100.", "single point with r²SCAN+rVV10 in our DFT code, 2 runs (64 to 70 atoms): 83 to 131 s each on 16 vCPUs (AMD EPYC, Intel Xeon)."]}